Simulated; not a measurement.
{"formula": "C4H18B2P2", "space_group": "P2_1/c", "property": "electric field gradients and quadrupole couplings", "method": {"name": "r²SCAN+rVV10", "program": "dft", "known_error": "In our tests on 74 crystals, 83 quadrupole couplings of various elements lay typically 10% from the measured ones, and within 25% four times in five, though small ones can be far off."}, "notes": ["The gradients are for atoms at rest. Vzz is the tensor's principal value of largest size. A coupling is the size of eQVzz/h, for the isotope's tabulated quadrupole moment Q (Stone, IAEA, INDC(NDS)-0833, 2021). A site's number counts its element's sites in the structure's order.", "Our tests had no ²H. Where water or a CH₃, NH₃ or NH₄ group turns, a measured coupling is an average, and can be far smaller.", "The remaining notes are on the crystal's structure and ground state.", "In a crystal of molecules, the gap in r²SCAN+rVV10 was typically 35 to 45% narrower than by G₀W₀ in our tests."], "structure": {"cell": {"a": 6.254, "b": 7.477, "c": 11.593, "beta": 118.87}, "sites": [["C", "4e", 0.1522, 0.0219, 0.2954], ["C", "4e", 0.2802, 0.2276, 0.5317], ["H", "4e", 0.039, 0.5595, 0.8228], ["H", "4e", 0.0416, 0.1309, 0.232], ["H", "4e", 0.1627, 0.137, 0.5494], ["H", "4e", 0.22, 0.5583, 0.7412], ["H", "4e", 0.1737, 0.1577, 0.9748], ["H", "4e", 0.2308, 0.6756, 0.491], ["H", "4e", 0.3031, 0.677, 0.1525], ["H", "4e", 0.427, 0.2239, 0.1252], ["H", "4e", 0.5221, 0.6156, 0.6657], ["B", "4e", 0.3856, 0.7326, 0.5963], ["P", "4e", 0.407, 0.1177, 0.4398]], "relaxed_in": "r²SCAN+rVV10", "starting_structure": "a measured one from the Crystallography Open Database"}, "values": {"sites": {"C1": {"Vzz_1e21_V_per_m2": 1.0, "asymmetry": 0.29}, "C2": {"Vzz_1e21_V_per_m2": 1.09, "asymmetry": 0.23}, "H1": {"Vzz_1e21_V_per_m2": 2.83, "asymmetry": 0.02, "isotope": "2H", "quadrupole_coupling_size_MHz": 0.196, "highest_NQR_line_MHz": 0.148}, "H2": {"Vzz_1e21_V_per_m2": 2.81, "asymmetry": 0.01, "isotope": "2H", "quadrupole_coupling_size_MHz": 0.194, "highest_NQR_line_MHz": 0.146}, "H3": {"Vzz_1e21_V_per_m2": 2.86, "asymmetry": 0.02, "isotope": "2H", "quadrupole_coupling_size_MHz": 0.198, "highest_NQR_line_MHz": 0.149}, "H4": {"Vzz_1e21_V_per_m2": 2.71, "asymmetry": 0.01, "isotope": "2H", "quadrupole_coupling_size_MHz": 0.187, "highest_NQR_line_MHz": 0.141}, "H5": {"Vzz_1e21_V_per_m2": 2.81, "asymmetry": 0.02, "isotope": "2H", "quadrupole_coupling_size_MHz": 0.194, "highest_NQR_line_MHz": 0.147}, "H6": {"Vzz_1e21_V_per_m2": 1.92, "asymmetry": 0.02, "isotope": "2H", "quadrupole_coupling_size_MHz": 0.133, "highest_NQR_line_MHz": 0.1}, "H7": {"Vzz_1e21_V_per_m2": 1.88, "asymmetry": 0.02, "isotope": "2H", "quadrupole_coupling_size_MHz": 0.13, "highest_NQR_line_MHz": 0.098}, "H8": {"Vzz_1e21_V_per_m2": 2.77, "asymmetry": 0.02, "isotope": "2H", "quadrupole_coupling_size_MHz": 0.192, "highest_NQR_line_MHz": 0.145}, "H9": {"Vzz_1e21_V_per_m2": 1.86, "asymmetry": 0.02, "isotope": "2H", "quadrupole_coupling_size_MHz": 0.128, "highest_NQR_line_MHz": 0.097}, "B": {"Vzz_1e21_V_per_m2": 1.16, "asymmetry": 0.04, "Vzz_axis": "towards a neighbouring P", "isotope": "11B", "quadrupole_coupling_size_MHz": 1.14, "highest_NQR_line_MHz": 0.57}, "P": {"Vzz_1e21_V_per_m2": -8.1, "asymmetry": 0.32}}}, "ground_state": {"method": "r²SCAN+rVV10", "program": "dft", "energy_above_hull_meV_per_atom": 86, "magnetic_order": "none"}, "notes_on_the_results": {"notes": ["Among the atoms of B, Vzz lies along 2 different directions.", "By Löwdin's projections, B's p orbital along the axis of Vzz holds 0.81 electrons, and the two across it 1.01 each on average. These counts move charge from anions to cations, so they compare only between sites with like neighbours, and to about 0.03 electron. In our tests an imbalance of under 0.2 electron followed the gradient poorly.", "The remaining notes are on the crystal's structure and ground state.", "Its volume ends 6% smaller than in the measured structure from which it began. The calculation leaves out thermal and zero-point expansion."]}, "run_times": {"this_property": ["r²SCAN+rVV10 single point with electric field gradients (52 atoms, 80 k-points): 9 s on 16 vCPUs (AMD EPYC).", "r²SCAN+rVV10 single point (52 atoms, 80 k-points): 15 s on 16 vCPUs (AMD EPYC).", "Together these used 6.4 vCPU-minutes."]}}